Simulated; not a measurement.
{"formula": "ZrO2", "space_group": "P2_1/c", "property": "point defect", "of": {"defect": "interstitial Cl"}, "method": {"name": "HSE06 supercell at one k-point, with the atoms relaxed from where r²SCAN left them after a search in PBEsol, and corrected for its size, with r²SCAN's changes of energy in a larger supercell of 144 atoms", "program": "VASP 6.6.1, with our DFT code for the band gap and the permittivities, and pydefect 0.10.1 for the correction", "known_error": "This sort of defect wasn't checked systematically, but donors' levels deeper than 0.1 eV were 0.3 eV from measured ones on average, and anion vacancies' 0.5 eV; those tests had no larger supercell and no relaxation in the hybrid. This method failed a later check on impurities of many sorts, though it would have passed without the cases in Ge. It missed 11 of 52 measured levels, and we allowed at most a fifth. With each missed one put at a band edge, it was off by 17% of the gap on average, and a guess of mid-gap by 24%. That leaves out 54 more, which it hadn't settled or hadn't been run for. Of the 33 in hosts other than Ge it missed 2, and was off by 9%, against that guess's 24%."}, "notes": ["Charges from +3 to −1 were calculated, in a supercell of 72 atoms whose images lie 9.6 Å apart. There, at one mean-value k-point, away from Γ, VASP relaxed 29 defect structures with PBEsol, and then, with r²SCAN, the best at each charge that the defect held. A relaxation stops, often at its first step in the second functional, once it is predicted to gain under 4 meV more in the first or 8 meV in the second, and that gain is counted. One that runs out of steps may have up to 50 meV left. The size correction (after Kumagai and Oba) uses a static permittivity of 17 to 23 by axis.", "The search stops at a charge of +3, though the defect has more electrons to lose. So a level may be missing where the Fermi level is low.", "Each charge's spin was chosen at a k-point that splits degenerate levels, and in PBEsol unless another came close there, so a higher one may be the true one. Only its likeliest places were calculated, so a lower one may have been missed. Only the nearest neighbours are listed, so longer bonds may be left out.", "The remaining notes are on the crystal's structure and ground state.", "The gap in r²SCAN is typically 20 to 30% too narrow, by our tests."], "caution": "Some of these results are doubtful; see the notes after them.", "structure": {"cell": {"a": 5.154, "b": 5.225, "c": 5.332, "beta": 99.41}, "sites": [["Zr", "4e", 0.2239, 0.0422, 0.2903], ["O", "4e", 0.0503, 0.7427, 0.5222], ["O", "4e", 0.4313, 0.1674, 0.6551]], "relaxed_in": "r²SCAN", "starting_structure": "a measured one from the Crystallography Open Database"}, "values": {"host_band_gap_eV": 5.26, "stable_charges": [3, 1, -1], "further_charges_may_be_stable": true, "transition_levels": [{"charges": "+3/+1", "above_valence_band_eV": 1.35, "below_conduction_band_eV": 3.9}, {"charges": "+1/-1", "above_valence_band_eV": 1.96, "below_conduction_band_eV": 3.3}]}, "ground_state": {"method": "r²SCAN", "program": "our DFT code", "energy_above_hull_meV_per_atom": 0, "magnetic_order": "none"}, "notes_on_the_results": {"notes": ["VASP then relaxed the perfect cell and five of the defect's structures in HSE06, on the same lattice. The perfect cell's atoms moved by up to 0.01 Å, which gained 0.03 eV, and the defect's structures were given the same moves beforehand. The valence-band top is the perfect cell's highest level, moved by r²SCAN's step from its k-point to the true top. The gap of 5.26 eV is HSE06's by our DFT code on r²SCAN's structure, plus the 0.05 eV by which relaxing widened it at the cell's k-point.", "With r²SCAN, VASP also relaxed the states that are stable or nearly so in a larger supercell, of 144 atoms whose images lie 12.5 Å apart, and corrected them likewise. That changed their energies by +0.02 eV at +3, +0.07 eV at +2, +0.17 eV at +1, +0.04 eV at 0 and +0.09 eV at −1. HSE06 wasn't run in that cell, and its energies at those charges are given the same changes. A still larger cell might move a level by up to as much again, either way.", "As the Fermi level rises through the gap, the defect's charge goes from +3 to +1, then −1. (+3/+1) lies 1.35 eV above the valence-band top and 3.90 eV below the conduction-band bottom. It takes more than one electron at once (negative U), and there the charge +2 lies 0.20 eV higher. (+1/−1) lies 1.96 eV above the valence-band top and 3.30 eV below the conduction-band bottom. It takes more than one electron at once, but there the charge 0 lies 0.04 eV higher, so near that a negative U isn't shown.", "Counting from the valence-band top, the study from r²SCAN's energies, in HSE06's gap of 5.21 eV on r²SCAN's structure, has (+3/+1) at 1.35 eV; (+1/0) at 1.80 eV; (0/−1) at 1.89 eV.", "At a charge of −1, it has 8 O at 2.47 to 2.98 Å and 4 Zr at 2.51 to 2.95 Å, and one O atom has moved 1.0 Å away from it. At a charge of +1, it has 2 O at 1.84 Å. At a charge of +3, it has 4 O at 1.81 to 1.89 Å.", "The defect's own relaxation in HSE06 gained 0.05 eV at +3, 0.04 eV at +2, 0.03 eV at +1, 0.01 eV at 0 and 0.01 eV at −1.", "The following capture's numbers are only for information, and aren't settled, since one of its two states isn't counted as stable. At a charge of 0 the defect can capture an electron from the conduction-band bottom, which frees 3.34 eV. The atoms then move, by 3.4 amu^½ Å in mass-weighted distance, and give 1.56 eV to phonons, so the emission peaks at 1.78 eV. Of that relaxation, 0.34 eV is the correction for the cell's size, mostly for the ions' polarisation beyond it. The motion and its forces are only those within the cell. By the forces that set off that motion, the phonons' mean energy is 50 meV, and so the Huang–Rhys factor is 31. That makes the band 0.66 eV wide at half its height in the cold, and 0.76 eV at 300 K. The two states' parabolas cross 0.51 eV up, which is the classical barrier to capture without light. Any error in HSE06's gap passes into these energies. This capture is at the level (0/−1), 1.92 eV above the valence-band top and 3.34 eV below the conduction-band bottom. That isn't among the levels above, since the state at a charge of 0 misses being stable by 0.04 eV where it comes nearest. In that state, with one unpaired electron and 66% of the atoms' spin on one O, it has 4 O at 2.17 to 2.61 Å and 3 Zr at 2.51 to 2.60 Å, and one O atom has moved 0.8 Å away from it.", "HSE06 often makes so wide a gap too narrow, by a few tenths of an eV or, in the widest, by over 2 eV, so levels may lie further from one edge or both than is given, and one just inside the true gap may be missed.", "The functionals r²SCAN, HSE06 and DD-RSH-CAM agree that this defect can turn positive (a donor level) or negative (an acceptor level), but not on its charges: in r²SCAN and DD-RSH-CAM it is stable at a charge of +3, +1, 0 and −1; in HSE06 at +3, +1 and −1. A level counts here however deep it is, and needn't dope the crystal. Further charges may be stable in each. Of the levels that can be compared, (0/−1) differs most: r²SCAN and DD-RSH-CAM put it 36% and 44% of the way up their gaps, and differ by 8% of the gap. These results aren't independent: each hybrid starts from r²SCAN's structures and spins and tries no other charge, and r²SCAN takes HSE06's band edges.", "Across a series of dopants between the atoms in this crystal, r²SCAN, HSE06 and DD-RSH-CAM mostly agree on the trend of the levels that all three give as values. Among 5 dopants, 18 pairs of those levels have the same charges and lie at least 5% of the gap apart in some functional, and all three put 17 of these pairs in the same order. That leaves out any level that one of them doesn't settle, on which they may agree less. On whether a dopant can turn positive, negative, both or neither anywhere in the gap, they agree for 6 of the 6 whose stable charges all three give."]}, "run_times": {"this_property": ["Our DFT code, r²SCAN single point (12 atoms, 72 k-points): 8 s on 4 vCPUs (AMD EPYC).", "Our DFT code, HSE06 single point with band energies (12 atoms, 40 k-points, bands at 5 k-points): 29 s on 16 vCPUs (AMD EPYC).", "Our DFT code, r²SCAN single point with band energies (12 atoms, 126 k-points, bands at 4 k-points): 7 s on 4 vCPUs (AMD EPYC).", "Our DFT code, r²SCAN DFPT Γ-point phonons, permittivity and Born charges with their ground state (12 atoms, 72 k-points, further k-points of its own for the field's response): 28 s on 16 vCPUs (Intel Xeon).", "pydefect, finite-size charge corrections, 41 runs: 2 to 3 s each on 4 vCPUs, summing to 86 s.", "Its runs, timed or not, include those on the perfect crystal, and the semilocal search for the defect's structures."]}}